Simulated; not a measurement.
{"formula": "Fr2MnBr5", "space_group": "I4mm", "property": "relaxed structure and formation energy", "method": {"name": "r²SCAN+U+rVV10 (U = 1.7 eV on Mn)", "program": "dft", "known_error": "On oxides and halides with a U in our tests, it missed measured formation enthalpies by 0.03 eV per atom and volumes by 2% on average."}, "notes": ["DFT took every step of the relaxation. No distortion of lower symmetry was looked for, except any that an order of spins or orbitals brings, so the crystal may be unstable against one.", "The values with spin–orbit coupling rest on a further run, with no atom moved and the spins started along c. All the others leave it out.", "The hull is built from a list of measured and predicted phases of these elements, in the same method. Most of those were relaxed by a learned potential and then loosely by DFT, which in a few left the potential's cell as it was.", "The energies of the metals with a U, and of O₂, F₂ and Cl₂, each have a shift that is fitted to measured formation enthalpies.", "A label such as Br1 counts that element's sites, in the structure's order.", "The formation energy is relative to bcc Fr (a calculated form, as the solid has never been made), Mn's fitted energy and solid Br₂.", "Our list of phases has no other structure of this formula, so none was compared.", "Nearly all the compounds of Fr from which the hull is built are copies of like elements' compounds, so a missing competing phase is likelier than usual.", "Francium has no stable isotope, so this crystal is radioactive.", "In our tests on five chlorides and bromides, the gap in r²SCAN with a U was up to 1.5 eV too narrow.", "r²SCAN+U+rVV10 can choose the wrong magnetic order, or give one to a crystal that really has none."], "caution": "Some of these results are doubtful; see the notes after them.", "values": {"formation_energy_eV_per_atom": -1.483, "energy_above_hull_meV_per_atom": 46, "band_gap_eV": 0.52, "gap_is_direct": false, "least_direct_gap_eV": 0.82, "density_g_per_cm3": 4.82, "volume_Å3_per_atom": 38.79, "magnetic_order": "ferromagnetic", "kind_of_order_is_decided_in_this_method": true, "net_moment_μB_per_formula_unit": 4.0, "formation_energy_with_spin_orbit_eV_per_atom": -1.481, "band_gap_with_spin_orbit_eV": 0.44, "dimensions_of_bonding": 3, "is_polar": true, "nearest_neighbours_Å": {"Mn–Br": 2.48, "Fr–Br": 3.77}, "neighbours": {"Fr": "10 Br (4 at 3.77, 4 at 3.81 and 2 at 3.85 Å)", "Mn": "5 Br (4 at 2.48 and 1 at 2.54 Å) [MnBr₅ square pyramid]", "Br1": "1 Mn at 2.54 Å and 4 Fr at 3.85 Å", "Br2": "1 Mn at 2.48 Å and 4 Fr (2 at 3.77 and 2 at 3.81 Å)"}, "lowest_mixture_of_other_formulas": [{"formula": "FrMnBr3", "space_group": "P6_3/mmc", "share_of_atoms": 0.625, "formation_energy_eV_per_atom": -1.622, "structure_is_by_analogy": true}, {"formula": "FrBr3", "space_group": "Pnma", "share_of_atoms": 0.25, "formation_energy_eV_per_atom": -1.066, "structure_is_by_analogy": true}, {"formula": "FrBr", "space_group": "Pm-3m", "share_of_atoms": 0.125, "formation_energy_eV_per_atom": -1.992, "structure_is_by_analogy": true}], "energy_above_that_mixture_meV_per_atom": 46}, "structure": {"cell": {"a": 7.681, "c": 10.521}, "sites": [["Fr", "4b", 0, 0.5, 0], ["Mn", "2a", 0, 0, 0.213], ["Br", "2a", 0, 0, 0.972], ["Br", "8c", 0.2254, 0.2254, 0.2529]], "relaxed_in": "r²SCAN+U+rVV10 (U = 1.7 eV on Mn)", "before_relaxation": {"source": "a guess, made by putting other elements into another crystal's structure, with its cell estimated from like compounds, by learned potentials and a fit to DFT's volumes", "space_group": "I4mm", "cell": {"a": 8.015, "c": 10.661}, "sites": [["Fr", "4b", 0, 0.5, 0], ["Mn", "2a", 0, 0, 0.2153], ["Br", "2a", 0, 0, 0.976], ["Br", "8c", 0.2168, 0.2168, 0.2547]]}}, "notes_on_the_results": {"notes": ["The relaxed crystal is itself among the listed phases, one built by analogy with a form of Cs₂MnBr₅.", "Occupations of the d shells' natural orbitals, out of 1 for each spin, with U = 1.7 eV on Mn: Mn, majority 1.00 × 3, 0.99, 0.73 and minority 0.23, 0.13, 0.06 × 2, 0.05.", "The electrons with a U may settle in several states, and this is the lowest that a search found in this cell.", "The band gap is indirect, from Γ to the zone-boundary point k = (0.5, 0.5, 0.5). Both edges of the gap belong to the majority spin. The least direct gap within one spin lies at a point near k = (0.14, 0.14, 0). Here k is in the reciprocal axes of the conventional cell."]}, "run_times": {"relaxation_and_ground_state": ["r²SCAN+U+rVV10 single point, 8 runs (spin-polarised): from 27 s (8 atoms, 16 k-points, light settings) to 90 s (8 atoms, 128 k-points) on 4 vCPUs (Intel Xeon), summing to 7.0 min.", "r²SCAN+U+rVV10 single point, 2 runs (spin-polarised, light settings): 23 s (16 atoms, 32 k-points) and 78 s (32 atoms, 16 k-points) on 16 vCPUs (Intel Xeon).", "r²SCAN+U+rVV10 search for the lowest filling of the orbitals, 2 runs (8 atoms, 2×2×2 k-mesh, spin-polarised, light settings): 27 s each on 4 vCPUs (Intel Xeon).", "r²SCAN+U+rVV10 relaxation, 5 runs (spin-polarised): from 55 s (8 atoms, 5×5×5 k-mesh, 2 steps) to 28 min (32 atoms, 64 k-points, 3 steps) on 16 vCPUs (Intel Xeon), summing to 38 min.", "r²SCAN+U+rVV10 single point with band energies, 2 runs (8 atoms, 256 k-points, spin-polarised): 71 s (bands at 59 k-points) and 71 s (bands at 40 k-points) on 16 vCPUs (Intel Xeon).", "r²SCAN+U+rVV10 single point with band energies (8 atoms, 75 k-points, bands at 13 k-points, spin-polarised): 1.9 min on 4 vCPUs (Intel Xeon).", "r²SCAN+U+rVV10+SOC single point with band energies (8 atoms, 75 k-points, bands at 13 k-points): 1.7 min on 16 vCPUs (Intel Xeon).", "Together these used 12 vCPU-hours."]}}